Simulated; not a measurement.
{"formula": "RhZnSn", "space_group": "P4/nmm", "property": "orbital make-up of the electronic states", "method": {"name": "r²SCAN, with Löwdin's projections of the states", "program": "our DFT code", "known_error": "In our tests on 61 crystals, our DFT code and VASP agreed within 0.05 eV on a centre and 1 point on a share nine times in ten, but another choice of orbitals often changes a share by 10 to 60% of itself, and typically moves a centre by 0.1 eV, or by 0.3 for an early metal's d and 0.7 for a metal's p."}, "notes": ["Our DFT code projects the states on free atoms' orbitals, made orthogonal by Löwdin's method, and our own script averages over energy, so counts and shares are approximate.", "A shell's centre is the mean energy of the middle 80% of its filled states, over all its element's atoms, and its marks are the means around their 10% and 90% points. Its count includes its share of the bonds, so a formally empty shell has one too.", "In our tests against measurement (in arXiv:1505.05245 and arXiv:2007.11150), r²SCAN put the d states of Zn and Cd 1.6 to 3.2 eV too high.", "Energies are from the Fermi level, and states are counted down to −12 eV, or −17 for Zn 3d, Sn 5s and Sn 5p. A shell may have gaps between its marks, so its centre is a mean and needn't be a level. Weight in a distant band can pull a mark far out, and the centre too.", "Densities of states are of both spins, and are converged to about 5%, except beside narrow peaks and in dips. Those at the Fermi level are averaged over about 0.1 eV, so beside a steep edge they take in its tail.", "The rest of the states lies in shells that aren't named, such as most elements' outer s, or in no orbital, as between the atoms. Most metals' empty p shells aren't projected on, so their neighbours' counts and shares take in part of that weight.", "These states are calculated without spin–orbit coupling, which would split Sn 5p."], "values": {"filled_shells": {"Rh 4d": {"electrons_per_atom": 8.6, "centre_eV": -2.5, "lower_mark_eV": -4.7, "upper_mark_eV": -0.9}, "Zn 3d": {"electrons_per_atom": 10.0, "centre_eV": -7.16, "lower_mark_eV": -7.7, "upper_mark_eV": -6.6}, "Sn 5s": {"electrons_per_atom": 1.4, "centre_eV": -7.5, "lower_mark_eV": -10.1, "upper_mark_eV": -2.5}, "Sn 5p": {"electrons_per_atom": 2.6, "centre_eV": -3.64, "lower_mark_eV": -7.9, "upper_mark_eV": -0.7}}, "states_at_the_fermi_level_per_eV_per_atom": 0.4, "mean_states_per_eV_per_atom_in_ranges_from_the_fermi_level": {"−1.5 to 0 eV": 0.6, "−0.3 to 0 eV": 0.43, "0 to 0.3 eV": 0.38, "0 to 1.5 eV": 0.32}, "shares_at_the_fermi_level_percent": {"Rh 4d": 37, "Sn 5p": 28, "Sn 5s": 8, "Zn 3d": 1, "the rest": 26}, "states_at_the_fermi_level_per_eV_per_atom_of_its_element": {"Rh 4d": 0.45, "Zn 3d": 0.009, "Sn 5s": 0.094, "Sn 5p": 0.33}}, "structure": {"origin_choice": 2, "cell": {"a": 3.636, "c": 7.626}, "sites": [["Rh", "2c", 0.25, 0.25, 0.2578], ["Zn", "2a", 0.75, 0.25, 0], ["Sn", "2c", 0.25, 0.25, 0.6295]], "relaxed_in": "r²SCAN", "starting_structure": "a calculated one from the Alexandria database"}, "ground_state": {"method": "r²SCAN", "program": "our DFT code", "energy_above_hull_meV_per_atom": 78, "magnetic_order": "none"}, "notes_on_the_results": {"notes": ["Within 1.5 eV of the Fermi level the density of states, per eV and atom and averaged over about 0.1 eV, is highest (0.91) at −0.95 eV. It stays above half of that from −1.48 to −0.28 eV. Within 1.5 eV of the Fermi level it is lowest (0.25) at the upper end of that range."]}, "run_times": {"this_property": ["Our DFT code, r²SCAN single point with density of states (6 atoms, 500 k-points, 2,916-point k-mesh for the density of states): 37 s on 4 vCPUs (AMD EPYC)."]}}